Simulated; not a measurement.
{"material": "amorphous B₀.₈Mg₀.₂O₁.₄ on GaN", "family": "amorphous insulators on GaN and silicon carbide", "design": {"channel": "GaN", "host": "B", "guest": "Mg", "share": 0.2, "nitrogen": 0}, "what": "one periodic stack of amorphous B₀.₈Mg₀.₂O₁.₄ and GaN(0001), with two interfaces", "formula": "Ga120Mg12B48H18N120O93", "method": "Quenched from the melt with the learned potential PET-MAD, and partly relaxed in r²SCAN with the channel's inner planes held. The barriers use this stack's line-up, HSE06 edges for the channel, and dielectric-dependent PBE0 edges for the vibrating glass. The channel is two mirrored halves, whose backs are capped with hydrogen and face each other across a gap.", "check_against_measurements": {"summary": "Barriers for holes were compared with 18 photoemission values from three groups, mostly of simple oxides on GaN. A change of insulator within one group's values was 0.63 eV off, against 1.03 eV for predicting no change, but among the metal oxides alone it was hardly better than predicting no change. Barriers for electrons failed the same check (1.6 eV off, no better than no change), and oxynitrides, the interface's own dipole and the other properties are unchecked.", "properties": {"barrier for holes": {"bar": "missed, with an error in a change of 0.63 eV, where 0.5 was allowed and predicting no change gives 1.03", "least_change_taken_as_resolved": "0.65 eV"}}, "failed": {"barrier for electrons": "an error in a change of 1.63 eV, against a bar of 0.50 and 1.60 for predicting no change"}}, "known_limit": "Against 12 measured cases on GaN and SiC, ten of this method's conduction edges were within about 0.8 eV, as often high as low. MgO's was about 3 eV too low, and that of an oxide of Al and Ti 1.5 eV too high. So a change in the barrier for electrons between insulators was no better than predicting none.", "caveats": ["By our own rule, a cell is partly crystallised if its cations' strongest Bragg peak is over half a perfect crystal's. Glassy ones have 0.15 to 0.4 of it, and some lie between.", "The hybrid's gaps of these glasses can miss those of real films by about 2 eV either way. Silica's is 9.9 eV against a measured 8.9 (Afanas'ev and Stesmans, 2000), and MgO's barriers on GaN are 2.3 eV for holes and 0.1 for electrons, against a measured 1.2 and 2.8 (Supardan and colleagues, 2019)."], "quench_ps": 14.4, "partly_crystallised": false, "strongest_bragg_peak_of_the_cations": 0.175, "barriers_ev": {"electrons": 4.646, "holes": 1.142}, "r2scan_gap_at_one_k_point_ev": 0.746, "largest_force_left_ev_angstrom": 0.773, "structure_from_learned_potential": {"lattice_angstrom": [[9.567, 5.524, 0.0], [-9.567, 5.524, 0.0], [0.0, 0.0, 50.561]], "sites_fractional": [["Ga", 0.9925, 0.4938, 0.5551], ["Ga", 0.1627, 0.8322, 0.5487], ["Ga", 0.006, 0.0062, 0.5547], ["Ga", 0.1691, 0.3381, 0.5555], ["Ga", 0.3321, 0.664, 0.5553], ["Ga", 0.3289, 0.1629, 0.5546], ["Ga", 0.5011, 0.5032, 0.5547], ["Ga", 0.6686, 0.8324, 0.5541], ["Ga", 0.5017, 0.0081, 0.5527], ["Ga", 0.6707, 0.3311, 0.553], ["Ga", 0.8414, 0.6729, 0.5544], ["Ga", 0.8259, 0.1547, 0.5556], ["N", 0.1628, 0.6627, 0.5434], ["N", 0.3302, 0.9976, 0.5408], ["N", 0.1689, 0.1742, 0.5414], ["N", 0.3358, 0.5024, 0.5415], ["N", 0.4981, 0.835, 0.5434], ["N", 0.5008, 0.3322, 0.544], ["N", 0.6707, 0.6672, 0.5425], ["N", 0.8354, 0.9967, 0.542], ["N", 0.6714, 0.1675, 0.5401], ["N", 0.8321, 0.5019, 0.5417], ["N", 0.0026, 0.8405, 0.5402], ["N", 0.9949, 0.3268, 0.5436], ["Ga", 0.1663, 0.6646, 0.5032], ["Ga", 0.3339, 0.001, 0.5023], ["Ga", 0.1666, 0.168, 0.5035], ["Ga", 0.3333, 0.4995, 0.5033], ["Ga", 0.4997, 0.8333, 0.5039], ["Ga", 0.4999, 0.3332, 0.504], ["Ga", 0.6673, 0.6667, 0.5036], ["Ga", 0.8341, 0.0002, 0.5035], ["Ga", 0.6684, 0.1671, 0.5025], ["Ga", 0.8333, 0.5004, 0.5033], ["Ga", 0.9991, 0.8347, 0.5022], ["Ga", 0.9991, 0.3313, 0.5043], ["N", 0.0, 0.5, 0.4909], ["N", 0.1667, 0.8333, 0.4909], ["N", 0.0, 0.0, 0.4909], ["N", 0.1667, 0.3333, 0.4909], ["N", 0.3333, 0.6667, 0.4909], ["N", 0.3333, 0.1667, 0.4909], ["N", 0.5, 0.5, 0.4909], ["N", 0.6667, 0.8333, 0.4909], ["N", 0.5, 0.0, 0.4909], ["N", 0.6667, 0.3333, 0.4909], ["N", 0.8333, 0.6667, 0.4909], ["N", 0.8333, 0.1667, 0.4909], ["Ga", 0.0, 0.5, 0.4522], ["Ga", 0.1667, 0.8333, 0.4522], ["Ga", 0.0, 0.0, 0.4522], ["Ga", 0.1667, 0.3333, 0.4522], ["Ga", 0.3333, 0.6667, 0.4522], ["Ga", 0.3333, 0.1667, 0.4522], ["Ga", 0.5, 0.5, 0.4522], ["Ga", 0.6667, 0.8333, 0.4522], ["Ga", 0.5, 0.0, 0.4522], ["Ga", 0.6667, 0.3333, 0.4522], ["Ga", 0.8333, 0.6667, 0.4522], ["Ga", 0.8333, 0.1667, 0.4522], ["N", 0.1667, 0.6667, 0.4395], ["N", 0.3333, 1.0, 0.4395], ["N", 0.1667, 0.1667, 0.4395], ["N", 0.3333, 0.5, 0.4395], ["N", 0.5, 0.8333, 0.4395], ["N", 0.5, 0.3333, 0.4395], ["N", 0.6667, 0.6667, 0.4395], ["N", 0.8333, 1.0, 0.4395], ["N", 0.6667, 0.1667, 0.4395], ["N", 0.8333, 0.5, 0.4395], ["N", 0.0, 0.8333, 0.4395], ["N", 1.0, 0.3333, 0.4395], ["Ga", 0.1667, 0.6667, 0.4008], ["Ga", 0.3333, 1.0, 0.4008], ["Ga", 0.1667, 0.1667, 0.4008], ["Ga", 0.3333, 0.5, 0.4008], ["Ga", 0.5, 0.8333, 0.4008], ["Ga", 0.5, 0.3333, 0.4008], ["Ga", 0.6667, 0.6667, 0.4008], ["Ga", 0.8333, 1.0, 0.4008], ["Ga", 0.6667, 0.1667, 0.4008], ["Ga", 0.8333, 0.5, 0.4008], ["Ga", 0.0, 0.8333, 0.4008], ["Ga", 1.0, 0.3333, 0.4008], ["N", 0.0, 0.5, 0.3882], ["N", 0.1667, 0.8333, 0.3882], ["N", 0.0, 0.0, 0.3882], ["N", 0.1667, 0.3333, 0.3882], ["N", 0.3333, 0.6667, 0.3882], ["N", 0.3333, 0.1667, 0.3882], ["N", 0.5, 0.5, 0.3882], ["N", 0.6667, 0.8333, 0.3882], ["N", 0.5, 0.0, 0.3882], ["N", 0.6667, 0.3333, 0.3882], ["N", 0.8333, 0.6667, 0.3882], ["N", 0.8333, 0.1667, 0.3882], ["Ga", 0.0, 0.5, 0.3495], ["Ga", 0.1667, 0.8333, 0.3495], ["Ga", 0.0, 0.0, 0.3495], ["Ga", 0.1667, 0.3333, 0.3495], ["Ga", 0.3333, 0.6667, 0.3495], ["Ga", 0.3333, 0.1667, 0.3495], ["Ga", 0.5, 0.5, 0.3495], ["Ga", 0.6667, 0.8333, 0.3495], ["Ga", 0.5, 0.0, 0.3495], ["Ga", 0.6667, 0.3333, 0.3495], ["Ga", 0.8333, 0.6667, 0.3495], ["Ga", 0.8333, 0.1667, 0.3495], ["N", 0.1667, 0.6667, 0.3368], ["N", 0.3333, 1.0, 0.3368], ["N", 0.1667, 0.1667, 0.3368], ["N", 0.3333, 0.5, 0.3368], ["N", 0.5, 0.8333, 0.3368], ["N", 0.5, 0.3333, 0.3368], ["N", 0.6667, 0.6667, 0.3368], ["N", 0.8333, 1.0, 0.3368], ["N", 0.6667, 0.1667, 0.3368], ["N", 0.8333, 0.5, 0.3368], ["N", 0.0, 0.8333, 0.3368], ["N", 1.0, 0.3333, 0.3368], ["H", 0.3333, 1.0, 0.3166], ["H", 0.1667, 0.1667, 0.3166], ["H", 0.3333, 0.5, 0.3166], ["H", 0.5, 0.8333, 0.3166], ["H", 0.6667, 0.6667, 0.3166], ["H", 0.6667, 0.1667, 0.3166], ["H", 0.8333, 0.5, 0.3166], ["H", 0.0, 0.8333, 0.3166], ["H", 1.0, 0.3333, 0.3166], ["Ga", 0.9946, 0.4977, 0.9991], ["Ga", 0.1678, 0.8376, 0.9989], ["Ga", 0.9995, 0.0004, 0.0028], ["Ga", 0.1662, 0.336, 0.0005], ["Ga", 0.3308, 0.6673, 0.0001], ["Ga", 0.3433, 0.1733, 0.9982], ["Ga", 0.5007, 0.5021, 0.9989], ["Ga", 0.6671, 0.8313, 0.0002], ["Ga", 0.5019, 0.0013, 0.006], ["Ga", 0.667, 0.34, 0.0012], ["Ga", 0.8326, 0.6665, 0.0005], ["Ga", 0.8467, 0.17, 0.9983], ["N", 0.1638, 0.6675, 0.0112], ["N", 0.336, 0.0041, 0.0129], ["N", 0.17, 0.1669, 0.0108], ["N", 0.3325, 0.5005, 0.0128], ["N", 0.4992, 0.8337, 0.0136], ["N", 0.4987, 0.3382, 0.0138], ["N", 0.666, 0.6656, 0.0132], ["N", 0.8315, 0.9971, 0.0128], ["N", 0.6742, 0.1693, 0.0105], ["N", 0.8342, 0.5026, 0.0135], ["N", 0.0027, 0.8363, 0.0129], ["N", 0.0017, 0.336, 0.0135], ["Ga", 0.166, 0.6662, 0.0506], ["Ga", 0.3321, 0.0006, 0.0518], ["Ga", 0.1682, 0.1675, 0.051], ["Ga", 0.3339, 0.4999, 0.0512], ["Ga", 0.4997, 0.8318, 0.0522], ["Ga", 0.4994, 0.3347, 0.0516], ["Ga", 0.6661, 0.6655, 0.0513], ["Ga", 0.8323, 0.9993, 0.0516], ["Ga", 0.6697, 0.1688, 0.0514], ["Ga", 0.8341, 0.501, 0.0516], ["Ga", 0.0002, 0.833, 0.0516], ["Ga", 0.0004, 0.3342, 0.0514], ["N", 0.0, 0.5, 0.064], ["N", 0.1667, 0.8333, 0.064], ["N", 0.0, 0.0, 0.064], ["N", 0.1667, 0.3333, 0.064], ["N", 0.3333, 0.6667, 0.064], ["N", 0.3333, 0.1667, 0.064], ["N", 0.5, 0.5, 0.064], ["N", 0.6667, 0.8333, 0.064], ["N", 0.5, 0.0, 0.064], ["N", 0.6667, 0.3333, 0.064], ["N", 0.8333, 0.6667, 0.064], ["N", 0.8333, 0.1667, 0.064], ["Ga", 0.0, 0.5, 0.1027], ["Ga", 0.1667, 0.8333, 0.1027], ["Ga", 0.0, 0.0, 0.1027], ["Ga", 0.1667, 0.3333, 0.1027], ["Ga", 0.3333, 0.6667, 0.1027], ["Ga", 0.3333, 0.1667, 0.1027], ["Ga", 0.5, 0.5, 0.1027], ["Ga", 0.6667, 0.8333, 0.1027], ["Ga", 0.5, 0.0, 0.1027], ["Ga", 0.6667, 0.3333, 0.1027], ["Ga", 0.8333, 0.6667, 0.1027], ["Ga", 0.8333, 0.1667, 0.1027], ["N", 0.1667, 0.6667, 0.1154], ["N", 0.3333, 1.0, 0.1154], ["N", 0.1667, 0.1667, 0.1154], ["N", 0.3333, 0.5, 0.1154], ["N", 0.5, 0.8333, 0.1154], ["N", 0.5, 0.3333, 0.1154], ["N", 0.6667, 0.6667, 0.1154], ["N", 0.8333, 1.0, 0.1154], ["N", 0.6667, 0.1667, 0.1154], ["N", 0.8333, 0.5, 0.1154], ["N", 0.0, 0.8333, 0.1154], ["N", 1.0, 0.3333, 0.1154], ["Ga", 0.1667, 0.6667, 0.1541], ["Ga", 0.3333, 1.0, 0.1541], ["Ga", 0.1667, 0.1667, 0.1541], ["Ga", 0.3333, 0.5, 0.1541], ["Ga", 0.5, 0.8333, 0.1541], ["Ga", 0.5, 0.3333, 0.1541], ["Ga", 0.6667, 0.6667, 0.1541], ["Ga", 0.8333, 1.0, 0.1541], ["Ga", 0.6667, 0.1667, 0.1541], ["Ga", 0.8333, 0.5, 0.1541], ["Ga", 0.0, 0.8333, 0.1541], ["Ga", 1.0, 0.3333, 0.1541], ["N", 0.0, 0.5, 0.1668], ["N", 0.1667, 0.8333, 0.1668], ["N", 0.0, 0.0, 0.1668], ["N", 0.1667, 0.3333, 0.1668], ["N", 0.3333, 0.6667, 0.1668], ["N", 0.3333, 0.1667, 0.1668], ["N", 0.5, 0.5, 0.1668], ["N", 0.6667, 0.8333, 0.1668], ["N", 0.5, 0.0, 0.1668], ["N", 0.6667, 0.3333, 0.1668], ["N", 0.8333, 0.6667, 0.1668], ["N", 0.8333, 0.1667, 0.1668], ["Ga", 0.0, 0.5, 0.2055], ["Ga", 0.1667, 0.8333, 0.2055], ["Ga", 0.0, 0.0, 0.2055], ["Ga", 0.1667, 0.3333, 0.2055], ["Ga", 0.3333, 0.6667, 0.2055], ["Ga", 0.3333, 0.1667, 0.2055], ["Ga", 0.5, 0.5, 0.2055], ["Ga", 0.6667, 0.8333, 0.2055], ["Ga", 0.5, 0.0, 0.2055], ["Ga", 0.6667, 0.3333, 0.2055], ["Ga", 0.8333, 0.6667, 0.2055], ["Ga", 0.8333, 0.1667, 0.2055], ["N", 0.1667, 0.6667, 0.2181], ["N", 0.3333, 1.0, 0.2181], ["N", 0.1667, 0.1667, 0.2181], ["N", 0.3333, 0.5, 0.2181], ["N", 0.5, 0.8333, 0.2181], ["N", 0.5, 0.3333, 0.2181], ["N", 0.6667, 0.6667, 0.2181], ["N", 0.8333, 1.0, 0.2181], ["N", 0.6667, 0.1667, 0.2181], ["N", 0.8333, 0.5, 0.2181], ["N", 0.0, 0.8333, 0.2181], ["N", 1.0, 0.3333, 0.2181], ["H", 0.3333, 1.0, 0.2383], ["H", 0.1667, 0.1667, 0.2383], ["H", 0.3333, 0.5, 0.2383], ["H", 0.5, 0.8333, 0.2383], ["H", 0.6667, 0.6667, 0.2383], ["H", 0.6667, 0.1667, 0.2383], ["H", 0.8333, 0.5, 0.2383], ["H", 0.0, 0.8333, 0.2383], ["H", 1.0, 0.3333, 0.2383], ["O", 0.0303, 0.0317, 0.5904], ["O", 0.7525, 0.0871, 0.5902], ["O", 0.1409, 0.4519, 0.6976], ["O", 0.2, 0.8638, 0.964], ["Mg", 0.5063, 0.4434, 0.7022], ["B", 0.6046, 0.177, 0.6007], ["O", 0.2963, 0.7524, 0.6687], ["O", 0.8541, 0.0743, 0.7796], ["O", 0.6315, 0.966, 0.8847], ["O", 0.5484, 0.2393, 0.9275], ["Mg", 0.0379, 0.38, 0.7633], ["O", 0.6662, 0.1831, 0.8955], ["O", 0.963, 0.7519, 0.7954], ["O", 0.0191, 0.1472, 0.8378], ["O", 0.0311, 0.2346, 0.9249], ["O", 0.0358, 0.5028, 0.8406], ["O", 0.3892, 0.1888, 0.7853], ["Mg", 0.0195, 0.1184, 0.7142], ["Mg", 0.1953, 0.5487, 0.6629], ["B", 0.3262, 0.4215, 0.7478], ["O", 0.2825, 0.1299, 0.5889], ["B", 0.4202, 0.3229, 0.7796], ["O", 0.9378, 0.9226, 0.7002], ["O", 0.4336, 0.9952, 0.8938], ["O", 0.5628, 0.7904, 0.8526], ["O", 0.5448, 0.435, 0.7858], ["B", 0.9166, 0.0944, 0.8576], ["B", 0.2833, 0.8343, 0.6508], ["B", 0.9241, 0.4194, 0.6516], ["B", 0.9293, 0.7241, 0.7692], ["O", 0.4274, 0.3505, 0.668], ["O", 0.5717, 0.646, 0.6448], ["Mg", 0.299, 0.3389, 0.6386], ["O", 0.3971, 0.9587, 0.643], ["O", 0.5998, 0.1496, 0.6269], ["B", 0.8451, 0.9611, 0.7921], ["B", 0.6572, 0.9078, 0.8629], ["B", 0.6187, 0.7417, 0.781], ["O", 0.7916, 0.985, 0.8511], ["Mg", 0.9263, 0.3353, 0.7089], ["B", 0.8868, 0.9076, 0.6754], ["O", 0.6431, 0.3615, 0.9668], ["O", 0.9583, 0.1654, 0.8811], ["O", 0.8804, 0.565, 0.934], ["O", 0.0501, 0.6939, 0.7198], ["O", 0.8322, 0.3737, 0.6301], ["O", 0.5863, 0.6426, 0.6921], ["O", 0.9337, 0.2002, 0.7402], ["O", 0.8473, 0.7066, 0.9661], ["O", 0.4355, 0.4877, 0.7319], ["O", 0.6195, 0.799, 0.9654], ["B", 0.07, 0.101, 0.819], ["B", 0.8698, 0.446, 0.9444], ["O", 0.844, 0.394, 0.6772], ["O", 0.2078, 0.1588, 0.8143], ["B", 0.8544, 0.6555, 0.6086], ["O", 0.6513, 0.3723, 0.7025], ["O", 0.716, 0.5556, 0.6045], ["Mg", 0.4511, 0.6194, 0.8374], ["Mg", 0.5168, 0.708, 0.723], ["O", 0.6065, 0.7579, 0.756], ["Mg", 0.0645, 0.8791, 0.7218], ["O", 0.6892, 0.0387, 0.7462], ["O", 0.6588, 0.8364, 0.5907], ["O", 0.502, 0.0863, 0.5846], ["O", 0.1907, 0.1186, 0.722], ["B", 0.1595, 0.5704, 0.8547], ["B", 0.9695, 0.59, 0.7367], ["O", 0.7088, 0.3091, 0.5902], ["B", 0.0388, 0.8955, 0.7874], ["O", 0.9326, 0.9953, 0.9117], ["O", 0.4375, 0.2117, 0.7183], ["Mg", 0.2936, 0.4879, 0.9417], ["O", 0.308, 0.7721, 0.9144], ["O", 0.0337, 0.5688, 0.6506], ["O", 0.96, 0.4706, 0.5906], ["O", 0.3194, 0.6361, 0.5917], ["O", 0.1875, 0.3777, 0.5913], ["B", 0.027, 0.2349, 0.9518], ["O", 0.3674, 0.6681, 0.9642], ["B", 0.5739, 0.0444, 0.8911], ["B", 0.5681, 0.2353, 0.7129], ["B", 0.2551, 0.5033, 0.6039], ["O", 0.5706, 0.9231, 0.6211], ["O", 0.7991, 0.3269, 0.9295], ["B", 0.6724, 0.9587, 0.6006], ["O", 0.0898, 0.4253, 0.7982], ["O", 0.1531, 0.3349, 0.9636], ["O", 0.2395, 0.9443, 0.9197], ["B", 0.2979, 0.0957, 0.7179], ["B", 0.5272, 0.5132, 0.8057], ["O", 0.5246, 0.9061, 0.7129], ["O", 0.9826, 0.9709, 0.654], ["B", 0.6343, 0.7045, 0.6681], ["O", 0.9157, 0.1442, 0.9667], ["B", 0.115, 0.4811, 0.8213], ["O", 0.158, 0.8079, 0.6396], ["O", 0.4976, 0.4772, 0.8305], ["O", 0.1929, 0.6416, 0.877], ["O", 0.0797, 0.9771, 0.9454], ["B", 0.9713, 0.1308, 0.9062], ["O", 0.5214, 0.6342, 0.7973], ["O", 0.7541, 0.8371, 0.6667], ["O", 0.9118, 0.6751, 0.6331], ["O", 0.2912, 0.5504, 0.9077], ["O", 0.2844, 0.51, 0.6306], ["Mg", 0.4975, 0.6975, 0.616], ["B", 0.7249, 0.4006, 0.6787], ["B", 0.4989, 0.6773, 0.9632], ["O", 0.9039, 0.7788, 0.9223], ["O", 0.9237, 0.1805, 0.6879], ["B", 0.5767, 0.4981, 0.6079], ["B", 0.6094, 0.0267, 0.7243], ["B", 0.5355, 0.3921, 0.6515], ["O", 0.3944, 0.192, 0.9634], ["O", 0.9842, 0.8626, 0.7589], ["B", 0.034, 0.6848, 0.6411], ["O", 0.9284, 0.7208, 0.5868], ["O", 0.0081, 0.3507, 0.6525], ["B", 0.2211, 0.5173, 0.7191], ["B", 0.2618, 0.1042, 0.796], ["O", 0.1792, 0.1303, 0.6279], ["O", 0.8827, 0.6064, 0.7553], ["O", 0.9486, 0.4434, 0.965], ["O", 0.9628, 0.4624, 0.7381], ["O", 0.3128, 0.3367, 0.7684], ["B", 0.1764, 0.928, 0.9435], ["B", 0.1599, 0.0911, 0.601], ["O", 0.315, 0.6528, 0.7204], ["O", 0.4859, 0.5437, 0.9627], ["B", 0.6721, 0.2559, 0.9176], ["O", 0.1841, 0.9692, 0.7887], ["O", 0.6304, 0.1582, 0.7151], ["O", 0.2065, 0.4315, 0.7418], ["B", 0.0844, 0.0968, 0.6482], ["O", 0.2482, 0.5522, 0.8364], ["B", 0.8221, 0.1024, 0.7547], ["B", 0.0073, 0.2492, 0.6679], ["B", 0.8433, 0.3902, 0.6042], ["Mg", 0.3155, 0.8158, 0.7068], ["B", 0.3268, 0.901, 0.9091], ["B", 0.5273, 0.2659, 0.9531], ["B", 0.9708, 0.9186, 0.9267], ["B", 0.8769, 0.6804, 0.9416], ["O", 0.5007, 0.5313, 0.591], ["O", 0.2728, 0.9649, 0.7127], ["O", 0.6716, 0.4345, 0.6577], ["O", 0.4988, 0.3867, 0.6246], ["O", 0.9803, 0.9856, 0.8019], ["O", 0.7408, 0.8336, 0.7952], ["B", 0.2689, 0.6517, 0.9], ["O", 0.1163, 0.2214, 0.6612], ["B", 0.5203, 0.0083, 0.631]]}, "structure_after_r2scan": {"lattice_angstrom": [[9.567, 5.524, 0.0], [-9.567, 5.524, 0.0], [0.0, 0.0, 50.561]], "sites_fractional": [["Ga", 0.9915, 0.4918, 0.5558], ["Ga", 0.1498, 0.8235, 0.5527], ["Ga", 0.0084, 0.0049, 0.5546], ["Ga", 0.1694, 0.337, 0.5557], ["Ga", 0.3306, 0.6621, 0.5559], ["Ga", 0.3308, 0.1668, 0.5547], ["Ga", 0.5032, 0.5028, 0.5563], ["Ga", 0.6681, 0.8318, 0.5543], ["Ga", 0.4961, 0.0052, 0.5533], ["Ga", 0.6697, 0.3289, 0.5537], ["Ga", 0.84, 0.669, 0.555], ["Ga", 0.8254, 0.1548, 0.5562], ["N", 0.1614, 0.6607, 0.5438], ["N", 0.3214, 0.993, 0.5424], ["N", 0.1687, 0.1736, 0.5413], ["N", 0.3379, 0.5019, 0.5421], ["N", 0.4965, 0.8338, 0.5436], ["N", 0.5028, 0.3334, 0.5438], ["N", 0.6708, 0.6669, 0.5428], ["N", 0.8365, 0.9972, 0.5426], ["N", 0.6683, 0.1645, 0.5406], ["N", 0.8306, 0.4982, 0.5419], ["N", 0.9971, 0.8375, 0.5398], ["N", 0.9951, 0.3257, 0.5435], ["Ga", 0.166, 0.6653, 0.5039], ["Ga", 0.3313, 0.9993, 0.5035], ["Ga", 0.1664, 0.1679, 0.5035], ["Ga", 0.3339, 0.4997, 0.5038], ["Ga", 0.4992, 0.8331, 0.5041], ["Ga", 0.5005, 0.334, 0.5042], ["Ga", 0.6675, 0.6664, 0.504], ["Ga", 0.8345, 0.0002, 0.5039], ["Ga", 0.668, 0.1669, 0.5029], ["Ga", 0.833, 0.5, 0.5035], ["Ga", 0.9993, 0.8344, 0.5024], ["Ga", 0.9991, 0.3313, 0.5045], ["N", 0.0, 0.5, 0.4909], ["N", 0.1667, 0.8333, 0.4909], ["N", 0.0, 0.0, 0.4909], ["N", 0.1667, 0.3333, 0.4909], ["N", 0.3333, 0.6667, 0.4909], ["N", 0.3333, 0.1667, 0.4909], ["N", 0.5, 0.5, 0.4909], ["N", 0.6667, 0.8333, 0.4909], ["N", 0.5, 0.0, 0.4909], ["N", 0.6667, 0.3333, 0.4909], ["N", 0.8333, 0.6667, 0.4909], ["N", 0.8333, 0.1667, 0.4909], ["Ga", 0.0, 0.5, 0.4522], ["Ga", 0.1667, 0.8333, 0.4522], ["Ga", 0.0, 0.0, 0.4522], ["Ga", 0.1667, 0.3333, 0.4522], ["Ga", 0.3333, 0.6667, 0.4522], ["Ga", 0.3333, 0.1667, 0.4522], ["Ga", 0.5, 0.5, 0.4522], ["Ga", 0.6667, 0.8333, 0.4522], ["Ga", 0.5, 0.0, 0.4522], ["Ga", 0.6667, 0.3333, 0.4522], ["Ga", 0.8333, 0.6667, 0.4522], ["Ga", 0.8333, 0.1667, 0.4522], ["N", 0.1667, 0.6667, 0.4395], ["N", 0.3333, 1.0, 0.4395], ["N", 0.1667, 0.1667, 0.4395], ["N", 0.3333, 0.5, 0.4395], ["N", 0.5, 0.8333, 0.4395], ["N", 0.5, 0.3333, 0.4395], ["N", 0.6667, 0.6667, 0.4395], ["N", 0.8333, 1.0, 0.4395], ["N", 0.6667, 0.1667, 0.4395], ["N", 0.8333, 0.5, 0.4395], ["N", 0.0, 0.8333, 0.4395], ["N", 1.0, 0.3333, 0.4395], ["Ga", 0.1667, 0.6667, 0.4008], ["Ga", 0.3333, 1.0, 0.4008], ["Ga", 0.1667, 0.1667, 0.4008], ["Ga", 0.3333, 0.5, 0.4008], ["Ga", 0.5, 0.8333, 0.4008], ["Ga", 0.5, 0.3333, 0.4008], ["Ga", 0.6667, 0.6667, 0.4008], ["Ga", 0.8333, 1.0, 0.4008], ["Ga", 0.6667, 0.1667, 0.4008], ["Ga", 0.8333, 0.5, 0.4008], ["Ga", 0.0, 0.8333, 0.4008], ["Ga", 1.0, 0.3333, 0.4008], ["N", 0.0, 0.5, 0.3882], ["N", 0.1667, 0.8333, 0.3882], ["N", 0.0, 0.0, 0.3882], ["N", 0.1667, 0.3333, 0.3882], ["N", 0.3333, 0.6667, 0.3882], ["N", 0.3333, 0.1667, 0.3882], ["N", 0.5, 0.5, 0.3882], ["N", 0.6667, 0.8333, 0.3882], ["N", 0.5, 0.0, 0.3882], ["N", 0.6667, 0.3333, 0.3882], ["N", 0.8333, 0.6667, 0.3882], ["N", 0.8333, 0.1667, 0.3882], ["Ga", 0.0, 0.5, 0.3495], ["Ga", 0.1667, 0.8333, 0.3495], ["Ga", 0.0, 0.0, 0.3495], ["Ga", 0.1667, 0.3333, 0.3495], ["Ga", 0.3333, 0.6667, 0.3495], ["Ga", 0.3333, 0.1667, 0.3495], ["Ga", 0.5, 0.5, 0.3495], ["Ga", 0.6667, 0.8333, 0.3495], ["Ga", 0.5, 0.0, 0.3495], ["Ga", 0.6667, 0.3333, 0.3495], ["Ga", 0.8333, 0.6667, 0.3495], ["Ga", 0.8333, 0.1667, 0.3495], ["N", 0.1667, 0.6667, 0.3368], ["N", 0.3333, 1.0, 0.3368], ["N", 0.1667, 0.1667, 0.3368], ["N", 0.3333, 0.5, 0.3368], ["N", 0.5, 0.8333, 0.3368], ["N", 0.5, 0.3333, 0.3368], ["N", 0.6667, 0.6667, 0.3368], ["N", 0.8333, 1.0, 0.3368], ["N", 0.6667, 0.1667, 0.3368], ["N", 0.8333, 0.5, 0.3368], ["N", 0.0, 0.8333, 0.3368], ["N", 1.0, 0.3333, 0.3368], ["H", 0.3333, 1.0, 0.3166], ["H", 0.1667, 0.1667, 0.3166], ["H", 0.3333, 0.5, 0.3166], ["H", 0.5, 0.8333, 0.3166], ["H", 0.6667, 0.6667, 0.3166], ["H", 0.6667, 0.1667, 0.3166], ["H", 0.8333, 0.5, 0.3166], ["H", 0.0, 0.8333, 0.3166], ["H", 1.0, 0.3333, 0.3166], ["Ga", 0.9886, 0.4901, 0.9994], ["Ga", 0.1655, 0.8363, 0.9996], ["Ga", 0.9962, 0.0079, 0.9974], ["Ga", 0.1708, 0.336, 0.0009], ["Ga", 0.3296, 0.6671, 0.9997], ["Ga", 0.3415, 0.1716, 0.9989], ["Ga", 0.5029, 0.5034, 0.999], ["Ga", 0.6655, 0.8322, 0.0009], ["Ga", 0.5013, 0.0015, 0.0058], ["Ga", 0.6684, 0.3394, 0.0001], ["Ga", 0.8323, 0.6675, 0.0011], ["Ga", 0.8504, 0.1729, 0.9978], ["N", 0.16, 0.6629, 0.0108], ["N", 0.3351, 0.0028, 0.0134], ["N", 0.1699, 0.1656, 0.0111], ["N", 0.3349, 0.5025, 0.0129], ["N", 0.4963, 0.8329, 0.0136], ["N", 0.5007, 0.3386, 0.0133], ["N", 0.6658, 0.6668, 0.0136], ["N", 0.8286, 0.9976, 0.013], ["N", 0.6745, 0.1688, 0.0105], ["N", 0.8326, 0.5012, 0.0139], ["N", 0.0001, 0.8409, 0.0116], ["N", 0.0054, 0.3347, 0.0137], ["Ga", 0.1654, 0.6654, 0.0504], ["Ga", 0.3322, 0.0007, 0.0519], ["Ga", 0.1668, 0.1659, 0.0504], ["Ga", 0.3339, 0.5, 0.0511], ["Ga", 0.4995, 0.8319, 0.0521], ["Ga", 0.4997, 0.3348, 0.0512], ["Ga", 0.666, 0.6657, 0.0514], ["Ga", 0.833, 0.9994, 0.0511], ["Ga", 0.6701, 0.1687, 0.051], ["Ga", 0.8335, 0.5006, 0.0516], ["Ga", 0.9997, 0.835, 0.0505], ["Ga", 0.0008, 0.3337, 0.0515], ["N", 0.0, 0.5, 0.064], ["N", 0.1667, 0.8333, 0.064], ["N", 0.0, 0.0, 0.064], ["N", 0.1667, 0.3333, 0.064], ["N", 0.3333, 0.6667, 0.064], ["N", 0.3333, 0.1667, 0.064], ["N", 0.5, 0.5, 0.064], ["N", 0.6667, 0.8333, 0.064], ["N", 0.5, 0.0, 0.064], ["N", 0.6667, 0.3333, 0.064], ["N", 0.8333, 0.6667, 0.064], ["N", 0.8333, 0.1667, 0.064], ["Ga", 0.0, 0.5, 0.1027], ["Ga", 0.1667, 0.8333, 0.1027], ["Ga", 0.0, 0.0, 0.1027], ["Ga", 0.1667, 0.3333, 0.1027], ["Ga", 0.3333, 0.6667, 0.1027], ["Ga", 0.3333, 0.1667, 0.1027], ["Ga", 0.5, 0.5, 0.1027], ["Ga", 0.6667, 0.8333, 0.1027], ["Ga", 0.5, 0.0, 0.1027], ["Ga", 0.6667, 0.3333, 0.1027], ["Ga", 0.8333, 0.6667, 0.1027], ["Ga", 0.8333, 0.1667, 0.1027], ["N", 0.1667, 0.6667, 0.1154], ["N", 0.3333, 1.0, 0.1154], ["N", 0.1667, 0.1667, 0.1154], ["N", 0.3333, 0.5, 0.1154], ["N", 0.5, 0.8333, 0.1154], ["N", 0.5, 0.3333, 0.1154], ["N", 0.6667, 0.6667, 0.1154], ["N", 0.8333, 1.0, 0.1154], ["N", 0.6667, 0.1667, 0.1154], ["N", 0.8333, 0.5, 0.1154], ["N", 0.0, 0.8333, 0.1154], ["N", 1.0, 0.3333, 0.1154], ["Ga", 0.1667, 0.6667, 0.1541], ["Ga", 0.3333, 1.0, 0.1541], ["Ga", 0.1667, 0.1667, 0.1541], ["Ga", 0.3333, 0.5, 0.1541], ["Ga", 0.5, 0.8333, 0.1541], ["Ga", 0.5, 0.3333, 0.1541], ["Ga", 0.6667, 0.6667, 0.1541], ["Ga", 0.8333, 1.0, 0.1541], ["Ga", 0.6667, 0.1667, 0.1541], ["Ga", 0.8333, 0.5, 0.1541], ["Ga", 0.0, 0.8333, 0.1541], ["Ga", 1.0, 0.3333, 0.1541], ["N", 0.0, 0.5, 0.1668], ["N", 0.1667, 0.8333, 0.1668], ["N", 0.0, 0.0, 0.1668], ["N", 0.1667, 0.3333, 0.1668], ["N", 0.3333, 0.6667, 0.1668], ["N", 0.3333, 0.1667, 0.1668], ["N", 0.5, 0.5, 0.1668], ["N", 0.6667, 0.8333, 0.1668], ["N", 0.5, 0.0, 0.1668], ["N", 0.6667, 0.3333, 0.1668], ["N", 0.8333, 0.6667, 0.1668], ["N", 0.8333, 0.1667, 0.1668], ["Ga", 0.0, 0.5, 0.2055], ["Ga", 0.1667, 0.8333, 0.2055], ["Ga", 0.0, 0.0, 0.2055], ["Ga", 0.1667, 0.3333, 0.2055], ["Ga", 0.3333, 0.6667, 0.2055], ["Ga", 0.3333, 0.1667, 0.2055], ["Ga", 0.5, 0.5, 0.2055], ["Ga", 0.6667, 0.8333, 0.2055], ["Ga", 0.5, 0.0, 0.2055], ["Ga", 0.6667, 0.3333, 0.2055], ["Ga", 0.8333, 0.6667, 0.2055], ["Ga", 0.8333, 0.1667, 0.2055], ["N", 0.1667, 0.6667, 0.2181], ["N", 0.3333, 1.0, 0.2181], ["N", 0.1667, 0.1667, 0.2181], ["N", 0.3333, 0.5, 0.2181], ["N", 0.5, 0.8333, 0.2181], ["N", 0.5, 0.3333, 0.2181], ["N", 0.6667, 0.6667, 0.2181], ["N", 0.8333, 1.0, 0.2181], ["N", 0.6667, 0.1667, 0.2181], ["N", 0.8333, 0.5, 0.2181], ["N", 0.0, 0.8333, 0.2181], ["N", 1.0, 0.3333, 0.2181], ["H", 0.3333, 1.0, 0.2383], ["H", 0.1667, 0.1667, 0.2383], ["H", 0.3333, 0.5, 0.2383], ["H", 0.5, 0.8333, 0.2383], ["H", 0.6667, 0.6667, 0.2383], ["H", 0.6667, 0.1667, 0.2383], ["H", 0.8333, 0.5, 0.2383], ["H", 0.0, 0.8333, 0.2383], ["H", 1.0, 0.3333, 0.2383], ["O", 0.0544, 0.0083, 0.5898], ["O", 0.7585, 0.0903, 0.5911], ["O", 0.1517, 0.4159, 0.696], ["O", 0.2042, 0.8549, 0.965], ["Mg", 0.5116, 0.4153, 0.6984], ["B", 0.5928, 0.1725, 0.6019], ["O", 0.3003, 0.7242, 0.6704], ["O", 0.8673, 0.0417, 0.7785], ["O", 0.54, 0.9217, 0.8687], ["O", 0.5289, 0.185, 0.9294], ["Mg", 0.0488, 0.3356, 0.762], ["O", 0.6428, 0.109, 0.8996], ["O", 0.0169, 0.7434, 0.8004], ["O", 0.0009, 0.1076, 0.8371], ["O", 0.0483, 0.2028, 0.9266], ["O", 0.0654, 0.4534, 0.8419], ["O", 0.4197, 0.1954, 0.7949], ["Mg", 0.0136, 0.075, 0.7141], ["Mg", 0.2037, 0.5218, 0.6629], ["B", 0.3419, 0.3846, 0.7454], ["O", 0.3047, 0.1814, 0.5897], ["B", 0.4445, 0.311, 0.7811], ["O", 0.9365, 0.8749, 0.7023], ["O", 0.3963, 0.9752, 0.8942], ["O", 0.6204, 0.8253, 0.8365], ["O", 0.5681, 0.4333, 0.7821], ["B", 0.9177, 0.0901, 0.8589], ["B", 0.2959, 0.8106, 0.6526], ["B", 0.9298, 0.3919, 0.6514], ["B", 0.9897, 0.7061, 0.7745], ["O", 0.4446, 0.3289, 0.6628], ["O", 0.6004, 0.6285, 0.6376], ["Mg", 0.3193, 0.3167, 0.6325], ["O", 0.408, 0.9434, 0.6484], ["O", 0.5856, 0.1442, 0.6282], ["B", 0.8734, 0.9314, 0.7889], ["B", 0.6472, 0.9249, 0.8534], ["B", 0.6645, 0.7308, 0.7703], ["O", 0.7808, 0.0396, 0.8569], ["Mg", 0.9371, 0.2998, 0.7077], ["B", 0.9074, 0.8681, 0.6765], ["O", 0.6314, 0.335, 0.9654], ["O", 0.9865, 0.1395, 0.8826], ["O", 0.8675, 0.5199, 0.9351], ["O", 0.085, 0.6719, 0.7223], ["O", 0.8332, 0.3472, 0.6304], ["O", 0.5829, 0.6135, 0.6855], ["O", 0.9261, 0.1585, 0.7383], ["O", 0.8164, 0.6512, 0.9663], ["O", 0.4505, 0.4601, 0.7295], ["O", 0.6236, 0.799, 0.9658], ["B", 0.0758, 0.0777, 0.8208], ["B", 0.8405, 0.395, 0.9461], ["O", 0.8513, 0.3642, 0.6772], ["O", 0.2163, 0.1434, 0.8197], ["B", 0.8894, 0.6591, 0.6056], ["O", 0.6553, 0.3421, 0.7016], ["O", 0.7483, 0.6023, 0.6], ["Mg", 0.4745, 0.6581, 0.8236], ["Mg", 0.5276, 0.6815, 0.7195], ["O", 0.6732, 0.7554, 0.745], ["Mg", 0.0778, 0.8491, 0.7235], ["O", 0.683, 0.0143, 0.7496], ["O", 0.6567, 0.8388, 0.5907], ["O", 0.4944, 0.0776, 0.5858], ["O", 0.191, 0.0877, 0.7205], ["B", 0.1897, 0.5683, 0.8499], ["B", 0.011, 0.5647, 0.7393], ["O", 0.7018, 0.3024, 0.5913], ["B", 0.0794, 0.884, 0.7905], ["O", 0.9194, 0.9595, 0.9142], ["O", 0.4379, 0.1865, 0.7157], ["Mg", 0.3002, 0.4871, 0.941], ["O", 0.2591, 0.7471, 0.9132], ["O", 0.0401, 0.5422, 0.6505], ["O", 0.9551, 0.4492, 0.5907], ["O", 0.3182, 0.6292, 0.5925], ["O", 0.1891, 0.3705, 0.5916], ["B", 0.0498, 0.2164, 0.953], ["O", 0.3708, 0.6685, 0.964], ["B", 0.5275, 0.0019, 0.8873], ["B", 0.5681, 0.2053, 0.7122], ["B", 0.2612, 0.4951, 0.6042], ["O", 0.5788, 0.9257, 0.6225], ["O", 0.7786, 0.2757, 0.9309], ["B", 0.6748, 0.9618, 0.6011], ["O", 0.1054, 0.3984, 0.7961], ["O", 0.1638, 0.3346, 0.9638], ["O", 0.2046, 0.926, 0.9206], ["B", 0.3001, 0.0676, 0.7162], ["B", 0.5367, 0.5187, 0.7978], ["O", 0.5185, 0.8743, 0.7163], ["O", 0.0206, 0.9442, 0.6586], ["B", 0.6555, 0.676, 0.6633], ["O", 0.9499, 0.1227, 0.9707], ["B", 0.1376, 0.4659, 0.8181], ["O", 0.18, 0.7776, 0.6367], ["O", 0.4845, 0.4901, 0.8216], ["O", 0.2293, 0.6468, 0.8713], ["O", 0.0481, 0.936, 0.9509], ["B", 0.9813, 0.0988, 0.9077], ["O", 0.5451, 0.639, 0.7849], ["O", 0.7842, 0.7962, 0.6634], ["O", 0.9344, 0.6564, 0.6301], ["O", 0.2826, 0.5457, 0.908], ["O", 0.3013, 0.4981, 0.6303], ["Mg", 0.4988, 0.693, 0.6152], ["B", 0.737, 0.3797, 0.679], ["B", 0.5024, 0.6776, 0.9632], ["O", 0.8932, 0.7401, 0.9241], ["O", 0.9405, 0.1478, 0.6855], ["B", 0.6094, 0.5372, 0.6114], ["B", 0.6031, 0.9963, 0.7271], ["B", 0.5637, 0.3858, 0.6488], ["O", 0.3806, 0.1781, 0.9638], ["O", 0.0313, 0.8369, 0.762], ["B", 0.0526, 0.6591, 0.6389], ["O", 0.9708, 0.7083, 0.5833], ["O", 0.0129, 0.324, 0.6513], ["B", 0.2311, 0.4769, 0.7179], ["B", 0.2867, 0.1023, 0.8024], ["O", 0.201, 0.0871, 0.6283], ["O", 0.9527, 0.5841, 0.7626], ["O", 0.9043, 0.3849, 0.9692], ["O", 0.9877, 0.4313, 0.7367], ["O", 0.3337, 0.3022, 0.7663], ["B", 0.158, 0.9063, 0.9458], ["B", 0.1816, 0.0866, 0.6011], ["O", 0.3225, 0.6127, 0.7202], ["O", 0.4881, 0.5436, 0.9629], ["B", 0.6502, 0.1939, 0.9197], ["O", 0.2229, 0.9709, 0.7928], ["O", 0.6261, 0.1263, 0.7165], ["O", 0.2161, 0.3842, 0.7395], ["B", 0.106, 0.0662, 0.6482], ["O", 0.271, 0.5892, 0.8265], ["B", 0.8193, 0.066, 0.7548], ["B", 0.0181, 0.22, 0.665], ["B", 0.8396, 0.3708, 0.6048], ["Mg", 0.306, 0.7748, 0.71], ["B", 0.2881, 0.8798, 0.9087], ["B", 0.5124, 0.2346, 0.9531], ["B", 0.9497, 0.8785, 0.9296], ["B", 0.8589, 0.6342, 0.9424], ["O", 0.515, 0.5417, 0.5923], ["O", 0.2802, 0.9383, 0.7121], ["O", 0.6961, 0.4352, 0.6592], ["O", 0.5496, 0.3983, 0.6217], ["O", 0.004, 0.9659, 0.8017], ["O", 0.7826, 0.7971, 0.787], ["B", 0.2593, 0.6425, 0.898], ["O", 0.1237, 0.1968, 0.6546], ["B", 0.5224, 0.0035, 0.6336]]}, "definitions": "The barrier for holes is the channel's valence edge less the insulator's, and that for electrons is the insulator's conduction edge less the channel's. By our own rule, the glass's valence edge passes over one filled level for every 20 anions, which in oxides usually puts it 0.2 to 0.7 eV under the highest, and with nitrogen can put it further. Its conduction edge passes over up to as many empty levels that are spread over fewer than ten atoms.", "run_times": ["r²SCAN and HSE06 on the channel's crystal (4 atoms): 11 s on 16 vCPUs (Intel Xeon).", "melt, quench and vibrations of the glass with PET-MAD, 6 runs (132 atoms): 3,527 to 3,620 s each on 4 vCPUs (AMD EPYC).", "r²SCAN relaxation of the glass in the DFT code, 6 runs (132 atoms): 134 to 739 s each on 16 vCPUs (AMD EPYC, Intel Xeon).", "levels of the glass in the DFT code, once with HSE06 and twice with dielectric-dependent PBE0, 6 runs (132 atoms): 233 to 580 s each on 16 vCPUs (AMD EPYC, Intel Xeon).", "melt and quench of the insulator on the channel with PET-MAD, 10 runs (321 atoms): 1,649 to 3,174 s each on 16 vCPUs (AMD EPYC, Intel Xeon).", "r²SCAN relaxation of the stack in the DFT code, 10 runs (411 atoms): 580 to 1,774 s each on 16 vCPUs (Intel Xeon)."]}